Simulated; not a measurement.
{"formula": "BaSr3Zr4O12", "space_group": "Pm", "property": "surface energy and band edges", "of": {"face": "(1 0 -1)", "terminations": ["3 O, with O at 0.19 Å beneath it as cut", "2 Sr, with BaSrO4 at 0.13 Å beneath it as cut"]}, "method": {"name": "r²SCAN on a slab", "program": "dft"}, "notes": ["The slab's two sides differ, so its energy and stress are their means, and any pair of numbers is in the order of the terminations.", "The slab is bare and stoichiometric. A learned potential (PET-OMat) chose its cut.", "The remaining notes are on the crystal's structure and ground state.", "The gap in r²SCAN is typically 20 to 30% too narrow, by our tests."], "caution": "Some of these results are doubtful; see the notes after them.", "values": {"mean_surface_energy_J_per_m2": null, "ionisation_energy_eV": null, "electron_affinity_eV": null}, "structure": {"cell": {"a": 5.845, "b": 8.259, "c": 5.862, "beta": 90.18}, "sites": [["Ba", "1a", 0.0002, 0, 0.0014], ["Sr", "1a", 0.4896, 0, 0.4873], ["Sr", "1b", 0.4981, 0.5, 0.5337], ["Sr", "1b", 0.9905, 0.5, 0.0411], ["Zr", "2c", 0.4952, 0.2531, 0.0117], ["Zr", "2c", 0.9963, 0.2524, 0.5154], ["O", "1a", 0.5437, 0, 0.0366], ["O", "1a", 0.9279, 0, 0.5099], ["O", "1b", 0.064, 0.5, 0.5087], ["O", "1b", 0.4231, 0.5, 0.9853], ["O", "2c", 0.2226, 0.2294, 0.2386], ["O", "2c", 0.2803, 0.2126, 0.7285], ["O", "2c", 0.7212, 0.2909, 0.2878], ["O", "2c", 0.7764, 0.2862, 0.7926]], "relaxed_in": "r²SCAN", "starting_structure": "a calculated one from the Materials Project", "slab": {"atoms": 100, "thickness_A": 20.7, "surface_cell": {"a": 8.26, "b": 8.26, "gamma": 90.0}}}, "ground_state": {"method": "r²SCAN", "program": "dft", "energy_above_hull_meV_per_atom": 9, "magnetic_order": "none"}, "notes_on_the_results": {"notes": ["As cut, the slab has an electric field inside, from a polar cut or from charge that passes between its sides, and it wasn't relaxed. Another termination of this face needn't have one. Such a field tilts a slab's levels, and makes its energy depend on its thickness. So its figures are unreliable, and none is given as a value.", "The cut breaks 13.2 Sr–O (2.54 to 2.93 Å), 5.9 Zr–O (2.11 Å) and 2.9 Ba–O (2.68 to 3.01 Å) bonds per nm², besides 4.4 Sr–O (3.23 to 3.33 Å) contacts, for the two new faces together."], "on_the_method": {"known_error": "None applies, since it gives no value."}}, "run_times": {"this_property": ["The learned potential PET-OMat, first guess at the structure, which DFT may not use (20 atoms): 9 s on 4 vCPUs (Intel Xeon).", "The learned potential PET-OMat, screening and relaxations of candidate slabs, 5 runs (at most 128 atoms): from 1.9 min (1 face) to 11 min (13 faces) on 16 vCPUs, summing to 20 min.", "r²SCAN single point, 4 runs (16 k-points, cell with vacuum): from 26 s (40 atoms) to 44 s (60 atoms) on 16 vCPUs (AMD EPYC), summing to 2.4 min.", "r²SCAN single point, 9 runs: from 15 s (20 atoms, 54 k-points) to 8.2 min (100 atoms, 9 k-points, cell with vacuum) on 4 vCPUs, summing to 19 min.", "r²SCAN relaxation in a fixed cell (40 atoms, 9 k-points, cell with vacuum, 6 steps): 68 s on 4 vCPUs (AMD EPYC 9R45).", "r²SCAN relaxation in a fixed cell, 2 runs (9 k-points, cell with vacuum): 35 s (60 atoms, 8 steps) and 46 s (40 atoms, 10 steps) on 16 vCPUs (AMD EPYC).", "r²SCAN single point with band energies, 2 runs (60 atoms, 16 k-points, bands at 38 k-points, cell with vacuum): 95 s to 1.8 min each on 16 vCPUs.", "r²SCAN single point with band energies (20 atoms, 24 k-points, bands at 1 k-point): 11 s on 4 vCPUs (AMD EPYC).", "HSE06 single point with band energies (20 atoms, 24 k-points, bands at 2 k-points): 47 s on 16 vCPUs (Intel Xeon).", "r²SCAN single point, 7 runs (cell with vacuum): from 18 s (40 atoms, 9 k-points) to 36 s (60 atoms, 12 k-points) on 16 vCPUs, summing to 3.2 min.", "r²SCAN single point (20 atoms, 60 k-points): 20 s on 4 vCPUs (AMD EPYC).", "HSE06 single point, 2 runs (40 atoms, 9 k-points, cell with vacuum): 52 to 56 s each on 16 vCPUs.", "r²SCAN relaxation in a fixed cell (60 atoms, 9 k-points, cell with vacuum, 8 steps): 53 s on 16 vCPUs (AMD EPYC).", "r²SCAN single point with band energies (20 atoms, 24 k-points, bands at 1 k-point): 10 s on 4 vCPUs (Intel Xeon 6975P-C).", "Together these used 10 vCPU-hours.", "These runs were for 10 cuts of its faces together."]}}